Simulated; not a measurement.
{"formula": "Sc3Ir2Si4", "space_group": "C2/m", "property": "Bader charges", "method": {"name": "r²SCAN, with Bader's analysis of the density", "program": "our DFT code", "known_error": "In our tests on over 100 crystals, our DFT code's and VASP's mean charges of an element differed by 0.01 e in the median, and by about 0.3 e at most, in perchlorates, where our DFT code's match a calculation with all the electrons."}, "notes": ["Sites are numbered by element in the order of the structure's list, and are given only where an element's atoms differ by 0.05 e or more.", "A Bader charge is not an oxidation state: in a salt it's usually smaller, and in an alloy it also counts how the atoms share the space.", "Our own script averages the atoms' charges, and gives any maximum of the density on a bond between two like atoms of a non-metal or metalloid to those atoms.", "Electrons between the atoms, as in an electride, count as an atom's unless the density has a maximum there.", "The values leave out spin–orbit coupling."], "caution": "The crystal's structure or ground state is in some doubt; see the notes after the results.", "values": {"mean_charges_e": {"Sc": 1.58, "Ir": -2.08, "Si": -0.14}, "charges_of_unlike_sites_e": {"Si1": 0.31, "Si2": -0.59}, "mean_basin_volumes_Å3": {"Sc": 10.9, "Ir": 24.2, "Si": 16.8}}, "structure": {"cell": {"a": 10.189, "b": 4.056, "c": 7.648, "beta": 110.06}, "sites": [["Sc", "2a", 0, 0, 0], ["Sc", "4i", 0.3787, 0, 0.304], ["Ir", "4i", 0.3181, 0, 0.6441], ["Si", "4i", 0.0842, 0, 0.4069], ["Si", "4i", 0.2747, 0, 0.9273]], "relaxed_in": "r²SCAN", "starting_structure": "a calculated one from the Alexandria database"}, "ground_state": {"method": "r²SCAN", "program": "our DFT code", "energy_above_hull_meV_per_atom": 47, "magnetic_order": "none"}, "notes_on_the_results": {"notes": ["The remaining notes are on the crystal's structure and ground state.", "Another structure of this formula, one built by analogy with a form of Sc₃Ni₂Si₄, in space group Pnma, lies 45 meV per atom below the crystal."]}, "run_times": {"this_property": ["Our DFT code, r²SCAN single point with Bader charges (9 atoms, 576 k-points): 9 s on 16 vCPUs (AMD EPYC)."]}}